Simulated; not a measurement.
{"formula": "IrSe2F", "space_group": "R3m", "property": "orbital make-up of the electronic states", "method": {"name": "r²SCAN+rVV10, with Löwdin's projections of the states", "program": "our DFT code", "known_error": "In our tests on 61 crystals, our DFT code and VASP agreed within 0.05 eV on a centre and 1 point on a share nine times in ten, but another choice of orbitals often changes a share by 10 to 60% of itself, and typically moves a centre by 0.1 eV, or by 0.3 for an early metal's d and 0.7 for a metal's p."}, "notes": ["Our DFT code projects the states on free atoms' orbitals, made orthogonal by Löwdin's method, and our own script averages over energy, so counts and shares are approximate.", "A shell's centre is the mean energy of the middle 80% of its filled states, over all its element's atoms, and its marks are the means around their 10% and 90% points. Its count includes its share of the bonds, so a formally empty shell has one too.", "What a shell has below the lowest energy that is counted, as in the 2s bands of N, O and F, is left out, so its count can be short.", "Energies are from the valence-band top, and states are counted down to −12 eV. A shell may have gaps between its marks, so its centre is a mean and needn't be a level. Weight in a distant band can pull a mark far out, and the centre too.", "The shares of the highest filled and the lowest empty state are means over any states that are degenerate with them. Those within 0.3 eV can differ, since a flatter band nearby can outweigh that state.", "The rest of the states lies in shells that aren't named, such as most elements' outer s, or in no orbital, as between the atoms. Most metals' empty p shells aren't projected on, so their neighbours' counts and shares take in part of that weight.", "These states are calculated without spin–orbit coupling, which would split Ir 5d and Se 4p.", "The remaining notes are on the crystal's structure and ground state.", "In our tests on compounds of Rh, Ir, Pd, Pt or Au with oxygen or a halogen, the gap in r²SCAN+rVV10 was typically 30 to 50% narrower than HSE06's, which may itself be too wide.", "With spin–orbit coupling a gap in r²SCAN+rVV10 is usually too narrow, so it needn't be nearer the real one than the gap without."], "values": {"filled_shells": {"Ir 5d": {"electrons_per_atom": 7.7, "centre_eV": -2.67, "lower_mark_eV": -5.5, "upper_mark_eV": -0.8}, "Se 4p": {"electrons_per_atom": 3.8, "centre_eV": -3.6, "lower_mark_eV": -6.9, "upper_mark_eV": -0.5}, "F 2p": {"electrons_per_atom": 5.4, "centre_eV": -5.19, "lower_mark_eV": -7.4, "upper_mark_eV": -3.2}}, "shares_within_0.3_eV_of_the_valence_band_top_percent": {"Se 4p": 68, "Ir 5d": 27, "F 2p": 3, "the rest": 3}, "shares_within_0.3_eV_of_the_conduction_band_bottom_percent": {"Ir 5d": 39, "Se 4p": 38, "F 2p": 10, "the rest": 13}, "shares_of_the_highest_filled_state_percent": {"Se 4p": 63, "Ir 5d": 32, "F 2p": 2, "the rest": 3}, "shares_of_the_lowest_empty_state_percent": {"Ir 5d": 48, "Se 4p": 33, "F 2p": 8, "the rest": 12}}, "structure": {"cell": {"a": 3.783, "c": 19.683}, "sites": [["Ir", "3a", 0, 0, 0], ["Se", "3a", 0, 0, 0.2649], ["Se", "3a", 0, 0, 0.7167], ["F", "3a", 0, 0, 0.8079]], "relaxed_in": "r²SCAN+rVV10", "starting_structure": "a calculated one from the Alexandria database"}, "ground_state": {"method": "r²SCAN+rVV10", "program": "our DFT code", "energy_above_hull_meV_per_atom": 142, "magnetic_order": "none"}, "run_times": {"this_property": ["Our DFT code, r²SCAN+rVV10 single point with density of states (4 atoms, 8×8×8 k-mesh, 17×17×17 k-mesh for the density of states): 15 s on 16 vCPUs (AMD EPYC)."]}}